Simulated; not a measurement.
{"formula": "Ba2CuAg", "space_group": "R3m", "property": "electric field gradients and quadrupole couplings", "method": {"name": "r²SCAN+rVV10", "program": "dft", "known_error": "In our tests on 74 crystals, 83 quadrupole couplings of various elements lay typically 10% from the measured ones, and within 25% four times in five, though small ones can be far off."}, "notes": ["The gradients are for atoms at rest. Vzz is the tensor's principal value of largest size. A coupling is the size of eQVzz/h, for the isotope's tabulated quadrupole moment Q (Stone, IAEA, INDC(NDS)-0833, 2021). A site's number counts its element's sites in the structure's order."], "caution": "Some of these results are doubtful; see the notes after them.", "structure": {"cell": {"a": 4.61, "c": 24.704}, "sites": [["Ba", "3a", 0, 0, 0], ["Ba", "3a", 0, 0, 0.1694], ["Cu", "3a", 0, 0, 0.4178], ["Ag", "3a", 0, 0, 0.7515]], "relaxed_in": "r²SCAN+rVV10", "starting_structure": "a calculated one from the Alexandria database"}, "values": {"sites": {"Ba1": {"Vzz_1e21_V_per_m2": -1.26, "asymmetry": 0.0, "isotope": "137Ba", "quadrupole_coupling_size_MHz": 7.22, "highest_NQR_line_MHz": 3.61}, "Ba2": {"Vzz_1e21_V_per_m2": -1.24, "asymmetry": 0.0, "isotope": "137Ba", "quadrupole_coupling_size_MHz": 7.07, "highest_NQR_line_MHz": 3.54}, "Cu": {"Vzz_1e21_V_per_m2": 5.03, "asymmetry": 0.0, "Vzz_axis": "along c", "isotope": "63Cu", "quadrupole_coupling_size_MHz": 26.7, "highest_NQR_line_MHz": 13.4}, "Ag": {"Vzz_1e21_V_per_m2": 10.0, "asymmetry": 0.0}}}, "ground_state": {"method": "r²SCAN+rVV10", "program": "dft", "energy_above_hull_meV_per_atom": 27, "magnetic_order": "none"}, "notes_on_the_results": {"notes": ["By Löwdin's projections, Cu's d orbitals hold 9.80 electrons, and dxy + dx²−y² − (dxz + dyz)/2 − dz² is 0.00, with z along the axis of Vzz. These counts move charge from anions to cations, so they compare only between sites with like neighbours, and to about 0.03 electron. A positive imbalance makes Vzz more positive, but uneven p orbitals, which aren't counted, often outweigh it.", "At Ba1, Ba2 and Ag, a coarser mesh of k-points may change the gradient by up to a quarter, or by 0.04 × 10²¹ V/m² where it is small."]}, "run_times": {"this_property": ["r²SCAN+rVV10 single point with electric field gradients, 2 runs (4 atoms): 19 s (2,916 k-points) and 33 s (6,912 k-points) on 16 vCPUs (AMD EPYC).", "r²SCAN+rVV10 single point (4 atoms, 1,728 k-points): 37 s on 4 vCPUs (AMD EPYC).", "Together these used 16 vCPU-minutes."]}}